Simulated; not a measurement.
{"formula": "C5H12BrNO", "space_group": "P2_1/m", "property": "Bader charges", "method": {"name": "r²SCAN+rVV10, with Bader's analysis of the density", "program": "our DFT code", "known_error": "In our tests on over 100 crystals, our DFT code's and VASP's mean charges of an element differed by 0.01 e in the median, and by about 0.3 e at most, in perchlorates, where our DFT code's match a calculation with all the electrons."}, "notes": ["Sites are numbered by element in the order of the structure's list, and are given only where an element's atoms differ by 0.05 e or more.", "A Bader charge is not an oxidation state: in a salt it's usually smaller, and in an alloy it also counts how the atoms share the space.", "Our own script averages the atoms' charges, and gives any maximum of the density on a bond between two like atoms of a non-metal or metalloid to those atoms.", "The remaining notes are on the crystal's structure and ground state.", "In a crystal of molecules, the gap in r²SCAN+rVV10 was typically 35 to 45% narrower than by G₀W₀ in our tests."], "values": {"mean_charges_e": {"C": 0.34, "H": 0.1, "O": -1.11, "N": -1.09, "Br": -0.75}, "charges_of_unlike_sites_e": {"C1": 0.23, "C2": 0.25, "C3": 0.5, "H1": 0.06, "H2": 0.47, "H3": 0.09, "H4": 0.09, "H5": 0.07, "H6": 0.03, "H7": 0.07}, "mean_basin_volumes_Å3": {"C": 8.1, "H": 5.9, "O": 14.4, "N": 8.7, "Br": 43.2}}, "structure": {"cell": {"a": 7.216, "b": 7.213, "c": 7.3, "beta": 92.77}, "sites": [["C", "2e", 0.0567, 0.25, 0.197], ["C", "4f", 0.2399, 0.5795, 0.8255], ["C", "4f", 0.442, 0.5891, 0.7799], ["H", "2e", 0.0627, 0.25, 0.0481], ["H", "2e", 0.8547, 0.25, 0.3872], ["H", "4f", 0.1216, 0.1254, 0.2548], ["H", "4f", 0.1694, 0.0393, 0.7608], ["H", "4f", 0.2246, 0.5752, 0.9737], ["H", "4f", 0.4545, 0.5908, 0.6305], ["H", "4f", 0.4842, 0.5321, 0.1654], ["O", "2e", 0.4715, 0.25, 0.1418], ["N", "2e", 0.8586, 0.25, 0.2431], ["Br", "2e", 0.8411, 0.25, 0.6794]], "relaxed_in": "r²SCAN+rVV10", "starting_structure": "a measured one from the Crystallography Open Database"}, "ground_state": {"method": "r²SCAN+rVV10", "program": "our DFT code", "energy_above_hull_meV_per_atom": 155, "magnetic_order": "none"}, "notes_on_the_results": {"notes": ["The basins leave out 6% of the cell, where the density is under 0.001 electrons per bohr³.", "The remaining notes are on the crystal's structure and ground state.", "Its volume ends 5% smaller than in the measured structure from which it began. The calculation leaves out thermal and zero-point expansion."]}, "run_times": {"this_property": ["Our DFT code, r²SCAN+rVV10 single point with Bader charges (40 atoms, 96 k-points): 17 s on 16 vCPUs (AMD EPYC)."]}}